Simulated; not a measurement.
{"material": "amorphous Ga₀.₈Hf₀.₂O₁.₆ on 4H-SiC", "family": "amorphous insulators on GaN and silicon carbide", "design": {"channel": "4H-SiC", "host": "Ga", "guest": "Hf", "share": 0.2, "nitrogen": 0}, "what": "one periodic stack of amorphous Ga₀.₈Hf₀.₂O₁.₆ and 4H-SiC(0001), with two interfaces", "formula": "Ga32Hf8C120H24O76Si120", "method": "Quenched from the melt with the learned potential PET-MAD, and partly relaxed in r²SCAN with the channel's inner planes held. The barriers use this stack's line-up, HSE06 edges for the channel, and dielectric-dependent PBE0 edges for the vibrating glass. The channel is two mirrored halves, whose backs are capped with hydrogen and face each other across a gap.", "check_against_measurements": {"summary": "Barriers for holes were compared with 18 photoemission values from three groups, mostly of simple oxides on GaN. A change of insulator within one group's values was 0.63 eV off, against 1.03 eV for predicting no change, but among the metal oxides alone it was hardly better than predicting no change. Barriers for electrons failed the same check (1.6 eV off, no better than no change), and oxynitrides, the interface's own dipole and the other properties are unchecked.", "properties": {"barrier for holes": {"bar": "missed, with an error in a change of 0.63 eV, where 0.5 was allowed and predicting no change gives 1.03", "least_change_taken_as_resolved": "0.65 eV"}}, "failed": {"barrier for electrons": "an error in a change of 1.63 eV, against a bar of 0.50 and 1.60 for predicting no change"}}, "known_limit": "Against 12 measured cases on GaN and SiC, ten of this method's conduction edges were within about 0.8 eV, as often high as low. MgO's was about 3 eV too low, and that of an oxide of Al and Ti 1.5 eV too high. So a change in the barrier for electrons between insulators was no better than predicting none.", "caveats": ["By our own rule, a cell is partly crystallised if its cations' strongest Bragg peak is over half a perfect crystal's. Glassy ones have 0.15 to 0.4 of it, and some lie between.", "The hybrid's gaps of these glasses can miss those of real films by about 2 eV either way. Silica's is 9.9 eV against a measured 8.9 (Afanas'ev and Stesmans, 2000), and MgO's barriers on GaN are 2.3 eV for holes and 0.1 for electrons, against a measured 1.2 and 2.8 (Supardan and colleagues, 2019)."], "quench_ps": 13.8, "partly_crystallised": false, "strongest_bragg_peak_of_the_cations": 0.288, "barriers_ev": {"electrons": -0.598, "holes": 2.538}, "r2scan_gap_at_one_k_point_ev": 2.09, "largest_force_left_ev_angstrom": 0.064, "structure_from_learned_potential": {"lattice_angstrom": [[9.228, 5.328, 0.0], [-9.228, 5.328, 0.0], [0.0, 0.0, 43.53]], "sites_fractional": [["Si", 0.0037, 0.5034, 0.6304], ["Si", 0.1708, 0.8404, 0.6302], ["Si", 0.0012, 0.006, 0.6298], ["Si", 0.1701, 0.3395, 0.6277], ["Si", 0.3351, 0.6684, 0.6296], ["Si", 0.3367, 0.1738, 0.6302], ["Si", 0.5049, 0.5047, 0.6299], ["Si", 0.6674, 0.8353, 0.6276], ["Si", 0.5023, 0.0055, 0.6298], ["Si", 0.6702, 0.3368, 0.6311], ["Si", 0.8376, 0.6721, 0.6293], ["Si", 0.8328, 0.1693, 0.6296], ["C", 0.1699, 0.6712, 0.6158], ["C", 0.3366, 0.0068, 0.6152], ["C", 0.1689, 0.1701, 0.6153], ["C", 0.3384, 0.5046, 0.6146], ["C", 0.5003, 0.8364, 0.6154], ["C", 0.5038, 0.3382, 0.6161], ["C", 0.6686, 0.6692, 0.6146], ["C", 0.8343, 0.0029, 0.6151], ["C", 0.6686, 0.1709, 0.6152], ["C", 0.8362, 0.5029, 0.616], ["C", 0.0037, 0.84, 0.6155], ["C", 0.0005, 0.3352, 0.615], ["Si", 0.1672, 0.6675, 0.5721], ["Si", 0.3339, 0.0014, 0.572], ["Si", 0.167, 0.1667, 0.5717], ["Si", 0.3345, 0.501, 0.5715], ["Si", 0.4995, 0.8337, 0.5717], ["Si", 0.5007, 0.3341, 0.5722], ["Si", 0.6666, 0.6666, 0.5715], ["Si", 0.8336, 0.0005, 0.5716], ["Si", 0.667, 0.1677, 0.5719], ["Si", 0.8337, 0.5001, 0.5723], ["Si", 0.0008, 0.8347, 0.572], ["Si", 0.9995, 0.3335, 0.5718], ["C", 0.1667, 0.5, 0.5574], ["C", 0.3333, 0.8333, 0.5574], ["C", 0.1667, 1.0, 0.5574], ["C", 0.3333, 0.3333, 0.5574], ["C", 0.5, 0.6667, 0.5574], ["C", 0.5, 0.1667, 0.5574], ["C", 0.6667, 0.5, 0.5574], ["C", 0.8333, 0.8333, 0.5574], ["C", 0.6667, 1.0, 0.5574], ["C", 0.8333, 0.3333, 0.5574], ["C", 0.0, 0.6667, 0.5574], ["C", 0.0, 0.1667, 0.5574], ["Si", 0.1667, 0.5, 0.5139], ["Si", 0.3333, 0.8333, 0.5139], ["Si", 0.1667, 1.0, 0.5139], ["Si", 0.3333, 0.3333, 0.5139], ["Si", 0.5, 0.6667, 0.5139], ["Si", 0.5, 0.1667, 0.5139], ["Si", 0.6667, 0.5, 0.5139], ["Si", 0.8333, 0.8333, 0.5139], ["Si", 0.6667, 1.0, 0.5139], ["Si", 0.8333, 0.3333, 0.5139], ["Si", 0.0, 0.6667, 0.5139], ["Si", 0.0, 0.1667, 0.5139], ["C", 0.1667, 0.6667, 0.4994], ["C", 0.3333, 0.0, 0.4994], ["C", 0.1667, 0.1667, 0.4994], ["C", 0.3333, 0.5, 0.4994], ["C", 0.5, 0.8333, 0.4994], ["C", 0.5, 0.3333, 0.4994], ["C", 0.6667, 0.6667, 0.4994], ["C", 0.8333, 0.0, 0.4994], ["C", 0.6667, 0.1667, 0.4994], ["C", 0.8333, 0.5, 0.4994], ["C", 0.0, 0.8333, 0.4994], ["C", 0.0, 0.3333, 0.4994], ["Si", 0.1667, 0.6667, 0.456], ["Si", 0.3333, 0.0, 0.456], ["Si", 0.1667, 0.1667, 0.456], ["Si", 0.3333, 0.5, 0.456], ["Si", 0.5, 0.8333, 0.456], ["Si", 0.5, 0.3333, 0.456], ["Si", 0.6667, 0.6667, 0.456], ["Si", 0.8333, 0.0, 0.456], ["Si", 0.6667, 0.1667, 0.456], ["Si", 0.8333, 0.5, 0.456], ["Si", 0.0, 0.8333, 0.456], ["Si", 0.0, 0.3333, 0.456], ["C", 1.0, 0.5, 0.4417], ["C", 0.1667, 0.8333, 0.4417], ["C", 0.0, 0.0, 0.4417], ["C", 0.1667, 0.3333, 0.4417], ["C", 0.3333, 0.6667, 0.4417], ["C", 0.3333, 0.1667, 0.4417], ["C", 0.5, 0.5, 0.4417], ["C", 0.6667, 0.8333, 0.4417], ["C", 0.5, 1.0, 0.4417], ["C", 0.6667, 0.3333, 0.4417], ["C", 0.8333, 0.6667, 0.4417], ["C", 0.8333, 0.1667, 0.4417], ["Si", 1.0, 0.5, 0.3982], ["Si", 0.1667, 0.8333, 0.3982], ["Si", 0.0, 0.0, 0.3982], ["Si", 0.1667, 0.3333, 0.3982], ["Si", 0.3333, 0.6667, 0.3982], ["Si", 0.3333, 0.1667, 0.3982], ["Si", 0.5, 0.5, 0.3982], ["Si", 0.6667, 0.8333, 0.3982], ["Si", 0.5, 1.0, 0.3982], ["Si", 0.6667, 0.3333, 0.3982], ["Si", 0.8333, 0.6667, 0.3982], ["Si", 0.8333, 0.1667, 0.3982], ["C", 0.1667, 0.6667, 0.3837], ["C", 0.3333, 0.0, 0.3837], ["C", 0.1667, 0.1667, 0.3837], ["C", 0.3333, 0.5, 0.3837], ["C", 0.5, 0.8333, 0.3837], ["C", 0.5, 0.3333, 0.3837], ["C", 0.6667, 0.6667, 0.3837], ["C", 0.8333, 0.0, 0.3837], ["C", 0.6667, 0.1667, 0.3837], ["C", 0.8333, 0.5, 0.3837], ["C", 0.0, 0.8333, 0.3837], ["C", 0.0, 0.3333, 0.3837], ["H", 0.1667, 0.6667, 0.3591], ["H", 0.3333, 0.0, 0.3591], ["H", 0.1667, 0.1667, 0.3591], ["H", 0.3333, 0.5, 0.3591], ["H", 0.5, 0.8333, 0.3591], ["H", 0.5, 0.3333, 0.3591], ["H", 0.6667, 0.6667, 0.3591], ["H", 0.8333, 0.0, 0.3591], ["H", 0.6667, 0.1667, 0.3591], ["H", 0.8333, 0.5, 0.3591], ["H", 0.0, 0.8333, 0.3591], ["H", 0.0, 0.3333, 0.3591], ["Si", 0.9976, 0.5018, 0.0001], ["Si", 0.1622, 0.8321, 0.999], ["Si", 0.9963, 0.0006, 0.9999], ["Si", 0.1642, 0.3348, 0.9986], ["Si", 0.3362, 0.6677, 0.9983], ["Si", 0.3311, 0.1666, 0.9991], ["Si", 0.497, 0.4995, 0.9991], ["Si", 0.6652, 0.8354, 0.0007], ["Si", 0.5011, 0.0009, 0.9984], ["Si", 0.663, 0.3334, 0.0005], ["Si", 0.8287, 0.6663, 0.0011], ["Si", 0.8287, 0.1691, 0.0002], ["C", 0.1664, 0.6675, 0.0128], ["C", 0.3312, 0.9984, 0.013], ["C", 0.164, 0.1675, 0.0136], ["C", 0.3306, 0.4994, 0.0139], ["C", 0.4988, 0.8344, 0.0144], ["C", 0.4966, 0.3332, 0.0141], ["C", 0.6635, 0.6671, 0.0146], ["C", 0.8322, 0.0031, 0.0142], ["C", 0.664, 0.1671, 0.0148], ["C", 0.832, 0.5008, 0.0147], ["C", 0.9977, 0.8341, 0.0145], ["C", 0.9976, 0.3349, 0.0138], ["Si", 0.167, 0.6671, 0.0572], ["Si", 0.333, 0.9995, 0.057], ["Si", 0.1664, 0.1671, 0.0573], ["Si", 0.3329, 0.4998, 0.0572], ["Si", 0.4996, 0.8334, 0.0575], ["Si", 0.499, 0.3332, 0.0575], ["Si", 0.6657, 0.6666, 0.0578], ["Si", 0.8333, 0.0007, 0.0578], ["Si", 0.666, 0.1663, 0.0578], ["Si", 0.8333, 0.5, 0.058], ["Si", 1.0, 0.8338, 0.0578], ["Si", 0.9997, 0.3337, 0.0576], ["C", 0.1667, 0.5, 0.0722], ["C", 0.3333, 0.8333, 0.0722], ["C", 0.1667, 1.0, 0.0722], ["C", 0.3333, 0.3333, 0.0722], ["C", 0.5, 0.6667, 0.0722], ["C", 0.5, 0.1667, 0.0722], ["C", 0.6667, 0.5, 0.0722], ["C", 0.8333, 0.8333, 0.0722], ["C", 0.6667, 1.0, 0.0722], ["C", 0.8333, 0.3333, 0.0722], ["C", 0.0, 0.6667, 0.0722], ["C", 0.0, 0.1667, 0.0722], ["Si", 0.1667, 0.5, 0.1157], ["Si", 0.3333, 0.8333, 0.1157], ["Si", 0.1667, 1.0, 0.1157], ["Si", 0.3333, 0.3333, 0.1157], ["Si", 0.5, 0.6667, 0.1157], ["Si", 0.5, 0.1667, 0.1157], ["Si", 0.6667, 0.5, 0.1157], ["Si", 0.8333, 0.8333, 0.1157], ["Si", 0.6667, 1.0, 0.1157], ["Si", 0.8333, 0.3333, 0.1157], ["Si", 0.0, 0.6667, 0.1157], ["Si", 0.0, 0.1667, 0.1157], ["C", 0.1667, 0.6667, 0.1302], ["C", 0.3333, 0.0, 0.1302], ["C", 0.1667, 0.1667, 0.1302], ["C", 0.3333, 0.5, 0.1302], ["C", 0.5, 0.8333, 0.1302], ["C", 0.5, 0.3333, 0.1302], ["C", 0.6667, 0.6667, 0.1302], ["C", 0.8333, 0.0, 0.1302], ["C", 0.6667, 0.1667, 0.1302], ["C", 0.8333, 0.5, 0.1302], ["C", 0.0, 0.8333, 0.1302], ["C", 0.0, 0.3333, 0.1302], ["Si", 0.1667, 0.6667, 0.1735], ["Si", 0.3333, 0.0, 0.1735], ["Si", 0.1667, 0.1667, 0.1735], ["Si", 0.3333, 0.5, 0.1735], ["Si", 0.5, 0.8333, 0.1735], ["Si", 0.5, 0.3333, 0.1735], ["Si", 0.6667, 0.6667, 0.1735], ["Si", 0.8333, 0.0, 0.1735], ["Si", 0.6667, 0.1667, 0.1735], ["Si", 0.8333, 0.5, 0.1735], ["Si", 0.0, 0.8333, 0.1735], ["Si", 0.0, 0.3333, 0.1735], ["C", 1.0, 0.5, 0.1879], ["C", 0.1667, 0.8333, 0.1879], ["C", 0.0, 0.0, 0.1879], ["C", 0.1667, 0.3333, 0.1879], ["C", 0.3333, 0.6667, 0.1879], ["C", 0.3333, 0.1667, 0.1879], ["C", 0.5, 0.5, 0.1879], ["C", 0.6667, 0.8333, 0.1879], ["C", 0.5, 1.0, 0.1879], ["C", 0.6667, 0.3333, 0.1879], ["C", 0.8333, 0.6667, 0.1879], ["C", 0.8333, 0.1667, 0.1879], ["Si", 1.0, 0.5, 0.2314], ["Si", 0.1667, 0.8333, 0.2314], ["Si", 0.0, 0.0, 0.2314], ["Si", 0.1667, 0.3333, 0.2314], ["Si", 0.3333, 0.6667, 0.2314], ["Si", 0.3333, 0.1667, 0.2314], ["Si", 0.5, 0.5, 0.2314], ["Si", 0.6667, 0.8333, 0.2314], ["Si", 0.5, 1.0, 0.2314], ["Si", 0.6667, 0.3333, 0.2314], ["Si", 0.8333, 0.6667, 0.2314], ["Si", 0.8333, 0.1667, 0.2314], ["C", 0.1667, 0.6667, 0.2459], ["C", 0.3333, 0.0, 0.2459], ["C", 0.1667, 0.1667, 0.2459], ["C", 0.3333, 0.5, 0.2459], ["C", 0.5, 0.8333, 0.2459], ["C", 0.5, 0.3333, 0.2459], ["C", 0.6667, 0.6667, 0.2459], ["C", 0.8333, 0.0, 0.2459], ["C", 0.6667, 0.1667, 0.2459], ["C", 0.8333, 0.5, 0.2459], ["C", 0.0, 0.8333, 0.2459], ["C", 0.0, 0.3333, 0.2459], ["H", 0.1667, 0.6667, 0.2704], ["H", 0.3333, 0.0, 0.2704], ["H", 0.1667, 0.1667, 0.2704], ["H", 0.3333, 0.5, 0.2704], ["H", 0.5, 0.8333, 0.2704], ["H", 0.5, 0.3333, 0.2704], ["H", 0.6667, 0.6667, 0.2704], ["H", 0.8333, 0.0, 0.2704], ["H", 0.6667, 0.1667, 0.2704], ["H", 0.8333, 0.5, 0.2704], ["H", 0.0, 0.8333, 0.2704], ["H", 0.0, 0.3333, 0.2704], ["O", 0.5683, 0.4243, 0.8156], ["Ga", 0.8207, 0.3507, 0.883], ["Hf", 0.3221, 0.2088, 0.8776], ["O", 0.6807, 0.7813, 0.7947], ["Ga", 0.6527, 0.0407, 0.9329], ["O", 0.8278, 0.6648, 0.9635], ["O", 0.1494, 0.3364, 0.9608], ["Ga", 0.9965, 0.7765, 0.7996], ["O", 0.5152, 0.5144, 0.6688], ["O", 0.093, 0.8538, 0.7636], ["O", 0.3387, 0.3696, 0.7173], ["O", 0.5312, 0.7211, 0.7275], ["Ga", 0.8103, 0.8412, 0.828], ["O", 0.1402, 0.8261, 0.9604], ["Ga", 0.33, 0.9942, 0.8265], ["O", 0.0048, 0.2181, 0.8326], ["O", 0.984, 0.0847, 0.7344], ["Ga", 0.5379, 0.7623, 0.8807], ["O", 0.2076, 0.0205, 0.903], ["O", 0.0142, 0.5023, 0.6672], ["O", 0.7111, 0.9188, 0.849], ["O", 0.2138, 0.0684, 0.7196], ["Ga", 0.46, 0.5098, 0.8233], ["Ga", 0.6128, 0.34, 0.9262], ["O", 0.3784, 0.0747, 0.7889], ["O", 0.81, 0.0225, 0.9143], ["Hf", 0.5246, 0.3577, 0.7048], ["Ga", 0.5511, 0.8425, 0.8148], ["O", 0.6634, 0.3291, 0.6688], ["O", 0.1899, 0.2032, 0.7777], ["O", 0.0628, 0.3215, 0.7147], ["Ga", 0.0551, 0.8753, 0.8805], ["O", 0.715, 0.3006, 0.8002], ["O", 0.9818, 0.6395, 0.7215], ["O", 0.4824, 0.6753, 0.8413], ["O", 0.8129, 0.3099, 0.7309], ["Ga", 0.8388, 0.4821, 0.7449], ["O", 0.0771, 0.7118, 0.8899], ["O", 0.9683, 0.9489, 0.7979], ["O", 0.3294, 0.8699, 0.7284], ["O", 0.8399, 0.6857, 0.6655], ["Ga", 0.694, 0.1817, 0.6971], ["O", 0.3249, 0.3783, 0.8505], ["O", 0.7697, 0.185, 0.8553], ["O", 0.8132, 0.8318, 0.7192], ["O", 0.6255, 0.7136, 0.9112], ["O", 0.1678, 0.5396, 0.8398], ["Ga", 0.071, 0.637, 0.8517], ["Ga", 0.1021, 0.1309, 0.8157], ["O", 0.1378, 0.8123, 0.831], ["Ga", 0.46, 0.6179, 0.9379], ["O", 0.4752, 0.3433, 0.9044], ["Ga", 0.3898, 0.7465, 0.7474], ["Ga", 0.1787, 0.5208, 0.7958], ["O", 0.5302, 0.9181, 0.8978], ["O", 0.9951, 0.5015, 0.9607], ["O", 0.9316, 0.8127, 0.9151], ["Hf", 0.9558, 0.647, 0.9326], ["Ga", 0.7995, 0.8533, 0.9337], ["O", 0.8176, 0.1528, 0.6674], ["Ga", 0.935, 0.2418, 0.7476], ["Ga", 0.3433, 0.367, 0.7602], ["O", 0.8882, 0.4709, 0.8474], ["Ga", 0.103, 0.0264, 0.7556], ["O", 0.5149, 0.0078, 0.9613], ["Ga", 0.8499, 0.2374, 0.8106], ["Ga", 0.148, 0.7303, 0.7444], ["O", 0.5249, 0.1744, 0.7139], ["Ga", 0.1463, 0.4964, 0.6924], ["Hf", 0.3373, 0.9999, 0.6964], ["O", 0.2176, 0.5973, 0.728], ["O", 0.1794, 0.3507, 0.6649], ["Hf", 0.9072, 0.1001, 0.8741], ["O", 0.3358, 0.1864, 0.6686], ["O", 0.2176, 0.089, 0.8383], ["O", 0.9898, 0.3562, 0.9002], ["O", 0.126, 0.2194, 0.8882], ["O", 0.663, 0.8315, 0.6659], ["O", 0.3203, 0.1565, 0.9618], ["Ga", 0.5284, 0.2523, 0.7887], ["O", 0.828, 0.1807, 0.9616], ["O", 0.8157, 0.1009, 0.7789], ["Hf", 0.1481, 0.2011, 0.6987], ["O", 0.9527, 0.9469, 0.8607], ["O", 0.993, 0.9923, 0.9615], ["O", 0.4504, 0.1358, 0.8588], ["O", 0.6608, 0.1996, 0.907], ["O", 0.7088, 0.5174, 0.721], ["O", 0.347, 0.5012, 0.7882], ["Hf", 0.1987, 0.4298, 0.8755], ["Ga", 0.8165, 0.9763, 0.6905], ["O", 0.8852, 0.5796, 0.7823], ["O", 0.1845, 0.8593, 0.6671], ["O", 0.349, 0.6691, 0.9612], ["O", 0.6683, 0.3364, 0.9639], ["O", 0.5329, 0.8796, 0.7732], ["O", 0.4984, 0.501, 0.9618], ["O", 0.2358, 0.6992, 0.7803], ["O", 0.8, 0.4808, 0.9091], ["O", 0.8475, 0.6896, 0.8311], ["O", 0.6697, 0.8445, 0.9631], ["Ga", 0.8558, 0.6957, 0.7059], ["O", 0.3497, 0.5821, 0.9001], ["Ga", 0.9932, 0.3335, 0.9438], ["Ga", 0.5662, 0.0604, 0.8689], ["Ga", 0.5065, 0.6736, 0.6873], ["O", 0.5019, 0.0128, 0.6673], ["O", 0.463, 0.9273, 0.8357], ["O", 0.3398, 0.6541, 0.6679], ["Hf", 0.7234, 0.9058, 0.755], ["Ga", 0.1632, 0.0051, 0.9443], ["O", 0.7164, 0.03, 0.718], ["Ga", 0.768, 0.4914, 0.8176], ["O", 0.0044, 0.3737, 0.7826], ["O", 0.5022, 0.3457, 0.7556], ["O", 0.9949, 0.0288, 0.6682]]}, "structure_after_r2scan": {"lattice_angstrom": [[9.228, 5.328, 0.0], [-9.228, 5.328, 0.0], [0.0, 0.0, 43.53]], "sites_fractional": [["Si", 0.0016, 0.5001, 0.6303], ["Si", 0.1687, 0.8361, 0.6301], ["Si", 0.9992, 0.0023, 0.6296], ["Si", 0.1691, 0.3363, 0.6281], ["Si", 0.3335, 0.6654, 0.6294], ["Si", 0.3351, 0.1699, 0.6304], ["Si", 0.503, 0.5009, 0.6298], ["Si", 0.6655, 0.8318, 0.6275], ["Si", 0.5012, 0.0019, 0.6297], ["Si", 0.6682, 0.3338, 0.6311], ["Si", 0.8359, 0.6695, 0.6291], ["Si", 0.8309, 0.1659, 0.6297], ["C", 0.168, 0.6681, 0.6158], ["C", 0.3352, 0.0034, 0.6155], ["C", 0.1675, 0.1673, 0.6157], ["C", 0.3366, 0.5014, 0.6147], ["C", 0.4992, 0.8336, 0.6152], ["C", 0.5018, 0.3347, 0.6161], ["C", 0.667, 0.6663, 0.6146], ["C", 0.8327, 0.9999, 0.6152], ["C", 0.6672, 0.1683, 0.6153], ["C", 0.8345, 0.5005, 0.6161], ["C", 0.0024, 0.8371, 0.6155], ["C", 0.9995, 0.3322, 0.6153], ["Si", 0.1669, 0.6669, 0.5721], ["Si", 0.3337, 0.0009, 0.572], ["Si", 0.1668, 0.1662, 0.5718], ["Si", 0.3342, 0.5004, 0.5715], ["Si", 0.4993, 0.8332, 0.5717], ["Si", 0.5004, 0.3335, 0.5722], ["Si", 0.6663, 0.666, 0.5715], ["Si", 0.8333, 1.0, 0.5716], ["Si", 0.6668, 0.1673, 0.5719], ["Si", 0.8334, 0.4996, 0.5723], ["Si", 0.0007, 0.8343, 0.5719], ["Si", 0.9993, 0.3329, 0.5719], ["C", 0.1667, 0.5, 0.5574], ["C", 0.3333, 0.8333, 0.5574], ["C", 0.1667, 1.0, 0.5574], ["C", 0.3333, 0.3333, 0.5574], ["C", 0.5, 0.6667, 0.5574], ["C", 0.5, 0.1667, 0.5574], ["C", 0.6667, 0.5, 0.5574], ["C", 0.8333, 0.8333, 0.5574], ["C", 0.6667, 1.0, 0.5574], ["C", 0.8333, 0.3333, 0.5574], ["C", 0.0, 0.6667, 0.5574], ["C", 0.0, 0.1667, 0.5574], ["Si", 0.1667, 0.5, 0.5139], ["Si", 0.3333, 0.8333, 0.5139], ["Si", 0.1667, 1.0, 0.5139], ["Si", 0.3333, 0.3333, 0.5139], ["Si", 0.5, 0.6667, 0.5139], ["Si", 0.5, 0.1667, 0.5139], ["Si", 0.6667, 0.5, 0.5139], ["Si", 0.8333, 0.8333, 0.5139], ["Si", 0.6667, 1.0, 0.5139], ["Si", 0.8333, 0.3333, 0.5139], ["Si", 0.0, 0.6667, 0.5139], ["Si", 0.0, 0.1667, 0.5139], ["C", 0.1667, 0.6667, 0.4994], ["C", 0.3333, 0.0, 0.4994], ["C", 0.1667, 0.1667, 0.4994], ["C", 0.3333, 0.5, 0.4994], ["C", 0.5, 0.8333, 0.4994], ["C", 0.5, 0.3333, 0.4994], ["C", 0.6667, 0.6667, 0.4994], ["C", 0.8333, 0.0, 0.4994], ["C", 0.6667, 0.1667, 0.4994], ["C", 0.8333, 0.5, 0.4994], ["C", 0.0, 0.8333, 0.4994], ["C", 0.0, 0.3333, 0.4994], ["Si", 0.1667, 0.6667, 0.456], ["Si", 0.3333, 0.0, 0.456], ["Si", 0.1667, 0.1667, 0.456], ["Si", 0.3333, 0.5, 0.456], ["Si", 0.5, 0.8333, 0.456], ["Si", 0.5, 0.3333, 0.456], ["Si", 0.6667, 0.6667, 0.456], ["Si", 0.8333, 0.0, 0.456], ["Si", 0.6667, 0.1667, 0.456], ["Si", 0.8333, 0.5, 0.456], ["Si", 0.0, 0.8333, 0.456], ["Si", 0.0, 0.3333, 0.456], ["C", 1.0, 0.5, 0.4417], ["C", 0.1667, 0.8333, 0.4417], ["C", 0.0, 0.0, 0.4417], ["C", 0.1667, 0.3333, 0.4417], ["C", 0.3333, 0.6667, 0.4417], ["C", 0.3333, 0.1667, 0.4417], ["C", 0.5, 0.5, 0.4417], ["C", 0.6667, 0.8333, 0.4417], ["C", 0.5, 1.0, 0.4417], ["C", 0.6667, 0.3333, 0.4417], ["C", 0.8333, 0.6667, 0.4417], ["C", 0.8333, 0.1667, 0.4417], ["Si", 1.0, 0.5, 0.3982], ["Si", 0.1667, 0.8333, 0.3982], ["Si", 0.0, 0.0, 0.3982], ["Si", 0.1667, 0.3333, 0.3982], ["Si", 0.3333, 0.6667, 0.3982], ["Si", 0.3333, 0.1667, 0.3982], ["Si", 0.5, 0.5, 0.3982], ["Si", 0.6667, 0.8333, 0.3982], ["Si", 0.5, 1.0, 0.3982], ["Si", 0.6667, 0.3333, 0.3982], ["Si", 0.8333, 0.6667, 0.3982], ["Si", 0.8333, 0.1667, 0.3982], ["C", 0.1667, 0.6667, 0.3837], ["C", 0.3333, 0.0, 0.3837], ["C", 0.1667, 0.1667, 0.3837], ["C", 0.3333, 0.5, 0.3837], ["C", 0.5, 0.8333, 0.3837], ["C", 0.5, 0.3333, 0.3837], ["C", 0.6667, 0.6667, 0.3837], ["C", 0.8333, 0.0, 0.3837], ["C", 0.6667, 0.1667, 0.3837], ["C", 0.8333, 0.5, 0.3837], ["C", 0.0, 0.8333, 0.3837], ["C", 0.0, 0.3333, 0.3837], ["H", 0.1667, 0.6667, 0.3591], ["H", 0.3333, 0.0, 0.3591], ["H", 0.1667, 0.1667, 0.3591], ["H", 0.3333, 0.5, 0.3591], ["H", 0.5, 0.8333, 0.3591], ["H", 0.5, 0.3333, 0.3591], ["H", 0.6667, 0.6667, 0.3591], ["H", 0.8333, 0.0, 0.3591], ["H", 0.6667, 0.1667, 0.3591], ["H", 0.8333, 0.5, 0.3591], ["H", 0.0, 0.8333, 0.3591], ["H", 0.0, 0.3333, 0.3591], ["Si", 0.9986, 0.4985, 0.0005], ["Si", 0.1625, 0.8282, 0.9996], ["Si", 0.9975, 0.9978, 0.0002], ["Si", 0.1654, 0.3322, 0.9992], ["Si", 0.3369, 0.665, 0.9985], ["Si", 0.3315, 0.164, 0.9995], ["Si", 0.4971, 0.4962, 0.9995], ["Si", 0.6653, 0.834, 0.0009], ["Si", 0.5013, 0.9988, 0.9987], ["Si", 0.664, 0.3311, 0.0008], ["Si", 0.8293, 0.6645, 0.0009], ["Si", 0.8295, 0.1659, 0.0006], ["C", 0.1672, 0.6646, 0.013], ["C", 0.3315, 0.9959, 0.0131], ["C", 0.1648, 0.1653, 0.0138], ["C", 0.3314, 0.4973, 0.0142], ["C", 0.4991, 0.8325, 0.0144], ["C", 0.4973, 0.3306, 0.0143], ["C", 0.6641, 0.6655, 0.0143], ["C", 0.833, 0.0005, 0.0143], ["C", 0.6648, 0.1651, 0.0149], ["C", 0.8329, 0.4995, 0.0146], ["C", 0.9981, 0.8313, 0.0147], ["C", 0.9981, 0.3321, 0.0141], ["Si", 0.1672, 0.6665, 0.0573], ["Si", 0.3331, 0.9989, 0.0571], ["Si", 0.1665, 0.1667, 0.0574], ["Si", 0.333, 0.4994, 0.0574], ["Si", 0.4996, 0.8331, 0.0576], ["Si", 0.499, 0.3326, 0.0576], ["Si", 0.6659, 0.6664, 0.0577], ["Si", 0.8334, 0.0003, 0.0579], ["Si", 0.6661, 0.166, 0.0579], ["Si", 0.8335, 0.5, 0.0579], ["Si", 0.9998, 0.8331, 0.0579], ["Si", 0.9996, 0.3331, 0.0577], ["C", 0.1667, 0.5, 0.0722], ["C", 0.3333, 0.8333, 0.0722], ["C", 0.1667, 1.0, 0.0722], ["C", 0.3333, 0.3333, 0.0722], ["C", 0.5, 0.6667, 0.0722], ["C", 0.5, 0.1667, 0.0722], ["C", 0.6667, 0.5, 0.0722], ["C", 0.8333, 0.8333, 0.0722], ["C", 0.6667, 1.0, 0.0722], ["C", 0.8333, 0.3333, 0.0722], ["C", 0.0, 0.6667, 0.0722], ["C", 0.0, 0.1667, 0.0722], ["Si", 0.1667, 0.5, 0.1157], ["Si", 0.3333, 0.8333, 0.1157], ["Si", 0.1667, 1.0, 0.1157], ["Si", 0.3333, 0.3333, 0.1157], ["Si", 0.5, 0.6667, 0.1157], ["Si", 0.5, 0.1667, 0.1157], ["Si", 0.6667, 0.5, 0.1157], ["Si", 0.8333, 0.8333, 0.1157], ["Si", 0.6667, 1.0, 0.1157], ["Si", 0.8333, 0.3333, 0.1157], ["Si", 0.0, 0.6667, 0.1157], ["Si", 0.0, 0.1667, 0.1157], ["C", 0.1667, 0.6667, 0.1302], ["C", 0.3333, 0.0, 0.1302], ["C", 0.1667, 0.1667, 0.1302], ["C", 0.3333, 0.5, 0.1302], ["C", 0.5, 0.8333, 0.1302], ["C", 0.5, 0.3333, 0.1302], ["C", 0.6667, 0.6667, 0.1302], ["C", 0.8333, 0.0, 0.1302], ["C", 0.6667, 0.1667, 0.1302], ["C", 0.8333, 0.5, 0.1302], ["C", 0.0, 0.8333, 0.1302], ["C", 0.0, 0.3333, 0.1302], ["Si", 0.1667, 0.6667, 0.1735], ["Si", 0.3333, 0.0, 0.1735], ["Si", 0.1667, 0.1667, 0.1735], ["Si", 0.3333, 0.5, 0.1735], ["Si", 0.5, 0.8333, 0.1735], ["Si", 0.5, 0.3333, 0.1735], ["Si", 0.6667, 0.6667, 0.1735], ["Si", 0.8333, 0.0, 0.1735], ["Si", 0.6667, 0.1667, 0.1735], ["Si", 0.8333, 0.5, 0.1735], ["Si", 0.0, 0.8333, 0.1735], ["Si", 0.0, 0.3333, 0.1735], ["C", 1.0, 0.5, 0.1879], ["C", 0.1667, 0.8333, 0.1879], ["C", 0.0, 0.0, 0.1879], ["C", 0.1667, 0.3333, 0.1879], ["C", 0.3333, 0.6667, 0.1879], ["C", 0.3333, 0.1667, 0.1879], ["C", 0.5, 0.5, 0.1879], ["C", 0.6667, 0.8333, 0.1879], ["C", 0.5, 1.0, 0.1879], ["C", 0.6667, 0.3333, 0.1879], ["C", 0.8333, 0.6667, 0.1879], ["C", 0.8333, 0.1667, 0.1879], ["Si", 1.0, 0.5, 0.2314], ["Si", 0.1667, 0.8333, 0.2314], ["Si", 0.0, 0.0, 0.2314], ["Si", 0.1667, 0.3333, 0.2314], ["Si", 0.3333, 0.6667, 0.2314], ["Si", 0.3333, 0.1667, 0.2314], ["Si", 0.5, 0.5, 0.2314], ["Si", 0.6667, 0.8333, 0.2314], ["Si", 0.5, 1.0, 0.2314], ["Si", 0.6667, 0.3333, 0.2314], ["Si", 0.8333, 0.6667, 0.2314], ["Si", 0.8333, 0.1667, 0.2314], ["C", 0.1667, 0.6667, 0.2459], ["C", 0.3333, 0.0, 0.2459], ["C", 0.1667, 0.1667, 0.2459], ["C", 0.3333, 0.5, 0.2459], ["C", 0.5, 0.8333, 0.2459], ["C", 0.5, 0.3333, 0.2459], ["C", 0.6667, 0.6667, 0.2459], ["C", 0.8333, 0.0, 0.2459], ["C", 0.6667, 0.1667, 0.2459], ["C", 0.8333, 0.5, 0.2459], ["C", 0.0, 0.8333, 0.2459], ["C", 0.0, 0.3333, 0.2459], ["H", 0.1667, 0.6667, 0.2704], ["H", 0.3333, 0.0, 0.2704], ["H", 0.1667, 0.1667, 0.2704], ["H", 0.3333, 0.5, 0.2704], ["H", 0.5, 0.8333, 0.2704], ["H", 0.5, 0.3333, 0.2704], ["H", 0.6667, 0.6667, 0.2704], ["H", 0.8333, 0.0, 0.2704], ["H", 0.6667, 0.1667, 0.2704], ["H", 0.8333, 0.5, 0.2704], ["H", 0.0, 0.8333, 0.2704], ["H", 0.0, 0.3333, 0.2704], ["O", 0.5692, 0.4041, 0.8167], ["Ga", 0.8222, 0.3329, 0.8835], ["Hf", 0.3254, 0.1906, 0.8782], ["O", 0.6835, 0.7705, 0.7953], ["Ga", 0.6537, 0.0164, 0.9351], ["O", 0.8277, 0.665, 0.9628], ["O", 0.152, 0.3325, 0.9614], ["Ga", 0.9994, 0.7557, 0.7992], ["O", 0.511, 0.5064, 0.6688], ["O", 0.0918, 0.8345, 0.763], ["O", 0.3347, 0.3539, 0.7189], ["O", 0.5255, 0.7075, 0.727], ["Ga", 0.8149, 0.8238, 0.8279], ["O", 0.1393, 0.8176, 0.9608], ["Ga", 0.3332, 0.9724, 0.8272], ["O", 0.0027, 0.193, 0.8328], ["O", 0.9913, 0.0762, 0.7356], ["Ga", 0.5625, 0.7591, 0.8801], ["O", 0.2111, 0.0057, 0.9043], ["O", 0.0085, 0.4951, 0.6672], ["O", 0.713, 0.8949, 0.8509], ["O", 0.2113, 0.0533, 0.7197], ["Ga", 0.4595, 0.4877, 0.8243], ["Ga", 0.6163, 0.3214, 0.9263], ["O", 0.3845, 0.054, 0.7899], ["O", 0.811, 0.0026, 0.9148], ["Hf", 0.5193, 0.3442, 0.7039], ["Ga", 0.5463, 0.8174, 0.8152], ["O", 0.6587, 0.3232, 0.6689], ["O", 0.1986, 0.1816, 0.7796], ["O", 0.0487, 0.3017, 0.7135], ["Ga", 0.0594, 0.8638, 0.8814], ["O", 0.716, 0.2799, 0.8019], ["O", 0.9724, 0.6239, 0.7209], ["O", 0.4847, 0.6539, 0.8426], ["O", 0.8049, 0.2949, 0.7313], ["Ga", 0.8289, 0.4675, 0.7439], ["O", 0.0784, 0.6986, 0.89], ["O", 0.973, 0.93, 0.7984], ["O", 0.324, 0.8515, 0.7278], ["O", 0.8368, 0.6845, 0.6654], ["Ga", 0.689, 0.1691, 0.6967], ["O", 0.3223, 0.354, 0.8505], ["O", 0.7712, 0.1639, 0.8563], ["O", 0.809, 0.8214, 0.7193], ["O", 0.6214, 0.6945, 0.9128], ["O", 0.1672, 0.5196, 0.8399], ["Ga", 0.0725, 0.6193, 0.8522], ["Ga", 0.1062, 0.1097, 0.8171], ["O", 0.1416, 0.7876, 0.8295], ["Ga", 0.4474, 0.5984, 0.9378], ["O", 0.4785, 0.3249, 0.9046], ["Ga", 0.3802, 0.7249, 0.7471], ["Ga", 0.1761, 0.4989, 0.7961], ["O", 0.5337, 0.8995, 0.899], ["O", 0.9964, 0.4949, 0.9611], ["O", 0.9318, 0.7997, 0.9148], ["Hf", 0.9574, 0.6361, 0.9329], ["Ga", 0.7981, 0.8316, 0.9355], ["O", 0.8132, 0.145, 0.6675], ["Ga", 0.926, 0.2224, 0.7473], ["Ga", 0.3449, 0.3465, 0.7615], ["O", 0.8891, 0.4539, 0.8482], ["Ga", 0.1028, 0.0088, 0.7561], ["O", 0.5157, 0.0047, 0.9616], ["Ga", 0.8498, 0.2146, 0.8109], ["Ga", 0.1407, 0.7085, 0.7428], ["O", 0.5211, 0.162, 0.7138], ["Ga", 0.1368, 0.4772, 0.6912], ["Hf", 0.3336, 0.9855, 0.6964], ["O", 0.2099, 0.578, 0.7266], ["O", 0.1799, 0.3448, 0.6656], ["Hf", 0.9083, 0.0806, 0.8752], ["O", 0.3342, 0.1791, 0.6691], ["O", 0.2163, 0.0603, 0.8399], ["O", 0.9908, 0.3389, 0.9007], ["O", 0.1253, 0.1974, 0.8885], ["O", 0.6591, 0.8253, 0.666], ["O", 0.3203, 0.1511, 0.9621], ["Ga", 0.5313, 0.2327, 0.789], ["O", 0.8299, 0.1731, 0.9619], ["O", 0.8066, 0.0796, 0.7787], ["Hf", 0.1458, 0.189, 0.6992], ["O", 0.9538, 0.9282, 0.8607], ["O", 0.9947, 0.9858, 0.9618], ["O", 0.4515, 0.1148, 0.8597], ["O", 0.6636, 0.1826, 0.9077], ["O", 0.7002, 0.5075, 0.721], ["O", 0.346, 0.481, 0.7894], ["Hf", 0.1949, 0.4068, 0.8755], ["Ga", 0.8135, 0.9662, 0.69], ["O", 0.8823, 0.5581, 0.7819], ["O", 0.1803, 0.8507, 0.6672], ["O", 0.3497, 0.6645, 0.9614], ["O", 0.6735, 0.337, 0.9643], ["O", 0.5219, 0.8522, 0.7739], ["O", 0.4964, 0.4932, 0.9624], ["O", 0.2271, 0.6734, 0.7791], ["O", 0.8039, 0.4657, 0.9095], ["O", 0.8488, 0.6704, 0.8304], ["O", 0.6719, 0.8477, 0.963], ["Ga", 0.8485, 0.6832, 0.7054], ["O", 0.3345, 0.5472, 0.9022], ["Ga", 0.9949, 0.3254, 0.9443], ["Ga", 0.5686, 0.0431, 0.8707], ["Ga", 0.502, 0.6653, 0.6865], ["O", 0.5012, 0.0059, 0.6674], ["O", 0.4665, 0.9065, 0.8372], ["O", 0.3378, 0.6507, 0.6677], ["Hf", 0.7129, 0.8865, 0.7547], ["Ga", 0.1645, 0.9973, 0.9452], ["O", 0.7176, 0.0209, 0.7184], ["Ga", 0.7695, 0.4717, 0.8178], ["O", 0.0039, 0.3486, 0.783], ["O", 0.5053, 0.3287, 0.7563], ["O", 0.9923, 0.022, 0.6685]]}, "definitions": "The barrier for holes is the channel's valence edge less the insulator's, and that for electrons is the insulator's conduction edge less the channel's. By our own rule, the glass's valence edge passes over one filled level for every 20 anions, which in oxides usually puts it 0.2 to 0.7 eV under the highest, and with nitrogen can put it further. Its conduction edge passes over up to as many empty levels that are spread over fewer than ten atoms.", "run_times": ["r²SCAN and HSE06 on the channel's crystal (8 atoms): 8 s on 16 vCPUs (Intel Xeon).", "melt, quench and vibrations of the glass with PET-MAD, 6 runs (117 atoms): 2,492 to 3,789 s each on 4 vCPUs (AMD EPYC).", "r²SCAN relaxation of the glass in the DFT code, 6 runs (117 atoms): 137 to 521 s each on 16 vCPUs (AMD EPYC, Intel Xeon).", "levels of the glass in the DFT code, once with HSE06 and twice with dielectric-dependent PBE0, 6 runs (117 atoms): 489 to 868 s each on 16 vCPUs (AMD EPYC).", "melt and quench of the insulator on the channel with PET-MAD, 10 runs (284 atoms): 675 to 10,077 s each on 16 vCPUs (AMD EPYC, Intel Xeon).", "r²SCAN relaxation of the stack in the DFT code, 10 runs (380 atoms): 184 to 358 s each on 16 vCPUs (AMD EPYC, Intel Xeon)."]}